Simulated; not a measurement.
{"formula": "RbTl2Ga3F12", "space_group": "R-3m", "property": "elastic stiffness", "method": {"name": "r²SCAN, from the stresses under strains of about 1% with the atoms relaxed, at 0 K", "program": "dft", "known_error": "In our tests of r²SCAN on semiconductors and insulators without moments, the bulk modulus was typically 6% from the measured one (167 crystals), and the shear modulus 4%, mostly too high (57)."}, "notes": ["The constants are the independent ones, in Voigt's notation, with x along a and y in the plane of a and b.", "The first three moduli are a polycrystal's, as Hill's means of Reuss's and Voigt's bounds, and they give the sound speeds and the Debye temperature. The hydrostatic bulk modulus is a single crystal's, in the limit of zero pressure. The minimum conductivity is Cahill's estimate of what vibrations alone would carry in the same solid fully disordered, at high temperature, and isn't the crystal's.", "An elastically stable crystal can still have unstable vibrations.", "The values leave out spin–orbit coupling.", "The remaining notes are on the crystal's structure and ground state.", "Without spin–orbit coupling, the gap in r²SCAN of a halide of Tl or Pb is typically about 10% too narrow.", "With spin–orbit coupling a gap in r²SCAN is usually too narrow, so it needn't be nearer the real one than the gap without."], "caution": "Some of these results are doubtful; see the notes after them.", "structure": {"cell": {"a": 7.349, "c": 18.001}, "sites": [["Rb", "3a", 0, 0, 0], ["Tl", "6c", 0, 0, 0.3718], ["Ga", "9d", 0.5, 0, 0.5], ["F", "18h", 0.1247, 0.8753, 0.1487], ["F", "18h", 0.1377, 0.8623, 0.7337]], "relaxed_in": "r²SCAN", "starting_structure": "a calculated one from the Alexandria database"}, "values": {"bulk_modulus_GPa": 35.9, "shear_modulus_GPa": 16.0, "young_modulus_GPa": 41.8, "poisson_ratio": 0.31, "elastically_stable": true, "elastic_constants_GPa": {"C11": 93.9, "C12": 32.8, "C13": 16.1, "C33": 40.1, "C44": 6.9, "C14": -0.2}, "density_g_per_cm3": 5.51, "hydrostatic_bulk_modulus_GPa": 31.9, "bulk_modulus_bounds_GPa": [31.9, 39.8], "shear_modulus_bounds_GPa": [12.3, 19.7], "universal_anisotropy_index": 3.3, "bulk_over_shear_modulus": 2.24, "young_moduli_along_x_y_z_GPa": [79.5, 79.5, 36.0], "linear_compressibilities_along_x_y_z_per_TPa": [5.26, 5.26, 20.7], "longitudinal_sound_speed_km_per_s": 3.22, "transverse_sound_speed_km_per_s": 1.7, "mean_sound_speed_km_per_s": 1.9, "debye_temperature_K": 227, "minimum_lattice_thermal_conductivity_W_per_m_K": 0.59}, "ground_state": {"method": "r²SCAN", "program": "dft", "energy_above_hull_meV_per_atom": 7, "magnetic_order": "none"}, "notes_on_the_results": {"notes": ["The crystal is so anisotropic that its polycrystal's shear modulus, and what follows from that, is only a rough guide."]}, "run_times": {"this_property": ["r²SCAN relaxation in a fixed cell for the elastic constants, 5 runs (18 atoms, 4×4×4 k-mesh): from 4 s (1 step) to 21 s (4 steps) on 16 vCPUs, summing to 50 s."]}}